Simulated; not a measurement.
{"step": "SiCl3I* → SiCl3* + I*", "face": "C54-TiSi₂(131)", "about": "Part of a network of reactions for the thermal atomic layer deposition of TiSi2 on itself. The slab was cut from the crystal at rev-vdW-DF2's lattice (a = 4.805, b = 8.267, c = 8.541 Å), and is 7.5 Å thick, with its lowest 50% of atoms held and Si and Ti outermost. In rev-vdW-DF2 its surface energy is 10% above that of the lowest face that was tried, (111), at chemical potentials midway between those of the film's equilibria with its two neighbouring solids. In rev-vdW-DF2's tests of this slab with Cl, CO and an adatom, a finer k-mesh than the energies' moved an energy of adsorption by up to 0.01 eV (0.8%), a wider cell (where the site was the same) by 0.008 eV (0.5%), and more held layers by 0.01 eV (0.7%), where the percentages are of those energies' mean size. By rev-vdW-DF2's static energies this ending would take up more Si even at the film's Si-poor limit, so a lone fragment here binds to a face that would probably be partly covered. The film is taken to be this form of the crystal, though it may grow in another, or be amorphous.", "method": "Plane-wave PAW DFT in our DFT code. rev-vdW-DF2 made the structures and vibrations, from starts that learned potentials proposed, and r²SCAN+rVV10, optB88-vdW and RPBE are single points on those structures. optB88-vdW is close kin to rev-vdW-DF2, so their agreement shows little, and RPBE has no dispersion, so it binds large fragments too weakly. A star marks what is adsorbed. Each fragment is alone in its cell on a clean face, where a film that grows is crowded and rough. Energies are electronic, with no zero-point energy unless they say so. The slab is Ti24Si48, with its lowest 36 atoms held, in a cell of 1.11 nm² by 25 Å, with a dipole correction. Its k-mesh is 2×2 shifted for structures and 3×3 shifted for energies, which are extrapolated from a Gaussian smearing of 0.2 eV. Each energy had a search for lower electronic states. rev-vdW-DF2's also tested for a magnet, and the other methods have spin only where it found one. Wavenumbers are with the slab held still, so by the reduced mass the stretch of a bond to one of its atoms is too low, by up to about half where that atom is much the lighter. Reactants and products are each at their lowest found, and apart, from runs that aren't among those timed here. For a metal complex that any cycle doses, a whole silane, H2, O2, O3 and N2O, that is only among the forms in which it lands from the gas. Free molecules and solids were relaxed in rev-vdW-DF2 too, in cells and meshes of their own, and each method has one cutoff for them and the slab. Atoms count as bonded within 1.22 times the sum of their covalent radii plus 0.1 Å, and hollows of different stacking aren't told apart.", "search": "The learned potential PET-MAD began 18 scans and 40 guesses with the bonds half made, and refined the lowest, which it also tried at 24 other places. Another learned potential climbed from 32 copies of the lowest tops. DFT tried 3 of the lowest paths, and a lower one may exist. Moves between sites and conformers are taken to be faster than the step. One calculator jumped between all these structures, which is the likely cause of any warning on its trajectory's energy.", "known_errors": ["Against 15 barriers of small molecules on Ru, Rh, Ir and NiAl, derived from measurements (three are those of functionals that match molecular beams, one of them RPBE), the mean absolute error was 0.41 eV (46% of the mean size) in rev-vdW-DF2, 0.50 (55%) in r²SCAN+rVV10, 0.35 (39%) in optB88-vdW and 0.16 (18%) in RPBE. On average rev-vdW-DF2 put the 7 from the gas 0.56 eV (77%) too low, the 5 splittings on the surface 0.29 eV (31%) too low and the 3 recombinations 0.28 eV (22%) too high. In rev-vdW-DF2, 29 differences between them of over 0.2 eV (0.87 on average) were 58% off, and 86% had the right sign. So rev-vdW-DF2 missed our pass mark (0.2 eV and 25%, with differences under 50% off and 85% right in sign). RPBE met it. Trends between faces are barely tested. No measured case had a halogen, a precursor or a large ligand, or was on Mo or a silicide.", "A random 162 steps were searched again on PET-MAD alone, about three times as hard and from another seed. In rev-vdW-DF2 its top was over 0.1 eV lower (about 14% of a typical barrier) in 24, and that much higher in 11. Only 10 of the lower ones were converged saddles that lead to the products, and those were at most 0.5 eV lower.", "As a test of the program alone, VASP made r²SCAN+rVV10 single points on the same structures for 1099 steps of smaller fragments without spin. Its barriers differed from our DFT code's by a mean 0.004 eV (0.6% of their mean size), and by at most 0.03."], "outcome": "The top is a saddle that was converged on DFT's forces, with a negative curvature along its mode. DFT relaxations from its two sides gave the structures before and after it. Those could stop at 0.05 eV/Å, so either may be a shelf and no true minimum.", "top_above_the_reactants_eV": {"r²SCAN+rVV10": 0.07, "optB88-vdW": 0.2, "RPBE": 0.07}, "top_above_the_free_molecule_eV": {"rev-vdW-DF2": -2.1, "r²SCAN+rVV10": -2.03, "optB88-vdW": -2.18, "RPBE": -0.72, "range": "1.46 eV, 83% of their mean size (0.15 eV without RPBE)", "signs": "agree"}, "reaction_energy_eV": {"rev-vdW-DF2": -1.26, "r²SCAN+rVV10": -1.39, "optB88-vdW": -1.23, "RPBE": -1.38, "range": "0.16 eV, 12% of their mean size (0.16 eV without RPBE)", "signs": "agree"}, "rates": {"about": "By transition-state theory, at kT/h over the highest in free energy of the top and the two sides, with no tunnelling, diffusion or count of equivalent paths. Where two fragments meet, a constant is per site, and is to be multiplied by both coverages. The adsorbate's atoms vibrate harmonically on a rigid slab, with imaginary modes and those under 50 cm⁻¹ raised to that, which understates the entropy of what is loosely bound.", "°C": [200, 300, 400], "forward": {"rev-vdW-DF2_zero_point_change_to_the_top_eV": 0.0, "rev-vdW-DF2_prefactor_over_the_top_at_300_°C_per_s": "1.3e+12", "log10_rate_constant_per_s": {"rev-vdW-DF2": [10.1, 10.4, 10.7], "r²SCAN+rVV10": [11.3, 11.5, 11.6], "optB88-vdW": [10.0, 10.4, 10.6], "RPBE": [11.3, 11.5, 11.6], "range": [1.3, 1.1, 1.0], "range_without_RPBE": [1.3, 1.1, 1.0]}}, "backward": {"rev-vdW-DF2_zero_point_change_to_the_top_eV": -0.01, "rev-vdW-DF2_prefactor_over_the_top_at_300_°C_per_s": "2.9e+12", "log10_rate_constant_per_s": {"rev-vdW-DF2": [-2.9, -0.2, 1.7], "r²SCAN+rVV10": [-3.1, -0.3, 1.6], "optB88-vdW": [-2.7, 0.0, 1.8], "RPBE": [-2.9, -0.2, 1.7], "range": [0.4, 0.3, 0.2], "range_without_RPBE": [0.4, 0.3, 0.2]}}, "from_the_gas": {"about": "Of an ideal gas that is trapped at every collision, and then either leaves or takes this step, on 15 sites a nm².", "collisions_per_site_and_s_at_10_Pa": [5000.0, 4500.0, 4200.0], "log10_chance_per_collision": {"rev-vdW-DF2": [0.0, 0.0, 0.0], "r²SCAN+rVV10": [0.0, 0.0, 0.0], "optB88-vdW": [0.0, 0.0, 0.0], "RPBE": [0.0, 0.0, 0.0], "range": [0.0, 0.0, 0.0], "range_without_RPBE": [0.0, 0.0, 0.0]}}}, "in_rev-vdW-DF2": {"apart": {"SiCl3I*": "Si to 1 Ti; Cl to 1 Ti (×2); I to 1 Ti", "SiCl3*": "Cl to 1 Ti (×2); Si to 1 Si and 2 Ti", "I*": "I to 1 Ti"}, "along_the_path": {"before": {"eV_against_the_top_on_the_structures_mesh": -0.07, "parting_Si2–I5_Å": 3.04, "bonded": "Si to 1 Si; Cl to 1 Ti (×2); I to 1 Si and 1 Ti"}, "top": {"eV_against_the_top_on_the_structures_mesh": 0.0, "parting_Si2–I5_Å": 3.42, "bonded": "Si to 1 Si; Cl to 1 Ti (×2); I to 1 Si"}, "after": {"eV_against_the_top_on_the_structures_mesh": -1.46, "parting_Si2–I5_Å": 5.73, "bonded": "Si to 1 Si and 2 Ti; Cl to 1 Ti (×2); I to 1 Ti"}}, "at_the_top": {"bonds_to_the_slab_Å": {"Si2–Si(s)": [2.46], "Cl3–Ti(s)": [2.53], "Cl4–Ti(s)": [2.46], "I5–Si(s)": [2.62]}, "own_bonds_Å": {"Cl1–Si2": 2.09, "Si2–Cl3": 2.3, "Si2–Cl4": 2.26}, "bader_charge_e": -1.03, "bader_charges_e": {"Cl1": -0.71, "Si2": 1.47, "Cl3": -0.68, "Cl4": -0.69, "I5": -0.42}, "work_function_eV": {"clean": 4.38, "with_it": 4.82}, "d_band_centre_of_the_bonded_atoms_when_clean_eV": 0.95, "largest_move_of_a_slab_atom_Å": 0.32, "wavenumbers_cm-1": "26i 37 46 62 65 87 108 120 134 155 171 214 298 318 489", "structure_Å": "Cl1 0.00 0.00 4.34; Si2 -0.14 0.52 2.32; Cl3 0.68 2.66 2.41; Cl4 -2.34 1.01 2.37; I5 2.82 -1.19 2.38; Si(s) -0.15 -0.62 0.14; Ti(s) 1.16 3.51 0.07; Ti(s) -2.57 0.40 -0.01; Si(s) 2.78 -2.01 -0.11"}}, "doubts": ["Some of these results are doubtful; see the notes after them."], "notes_on_the_results": {"doubts": ["On PET-MAD the molecule broke as it landed in 41 of 112 tries, so it probably also has a faster way to split than this one."]}, "run_times": ["a search for a fragment's poses with the learned potential PET-MAD (77 atoms): 762 s on 16 vCPUs (Intel Xeon).", "a search for a step's saddles with the learned potential PET-MAD (77 atoms): 992 s on 16 vCPUs (AMD EPYC).", "rev-vdW-DF2 search for a saddle and its ends in our DFT code, with the learned potential PET-MAD choosing the steps, 5 runs (77 atoms): 211 to 1,696 s each on 16 vCPUs (AMD EPYC, Intel Xeon).", "rev-vdW-DF2 relaxation of a slab in our DFT code (72 atoms): 31 s on 16 vCPUs (AMD EPYC).", "rev-vdW-DF2 single point on a slab in our DFT code, with a search for lower electronic states, 3 runs (72 to 77 atoms): 14 to 344 s each on 16 vCPUs (AMD EPYC, Intel Xeon).", "r²SCAN+rVV10 single point on a slab in our DFT code, with a search for lower electronic states, 2 runs (72 to 77 atoms): 104 to 168 s each on 16 vCPUs (AMD EPYC, Intel Xeon).", "optB88-vdW single point on a slab in our DFT code, with a search for lower electronic states, 2 runs (72 to 77 atoms): 31 to 40 s each on 16 vCPUs (AMD EPYC, Intel Xeon).", "RPBE single point on a slab in our DFT code, with a search for lower electronic states, 2 runs (72 to 77 atoms): 40 to 44 s each on 16 vCPUs (Intel Xeon).", "searches for saddles and their ends with a learned potential, and not DFT (77 atoms): 22 s on one shared H100.", "rev-vdW-DF2 force constants of an adsorbate by finite differences in our DFT code (77 atoms): 293 s on 16 vCPUs (AMD EPYC)."]}